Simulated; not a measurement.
{"formula": "Ti6FeNi5", "space_group": "P2/m", "property": "magnetic ground state among collinear orders", "method": {"name": "r²SCAN", "program": "dft", "known_error": "On metals of V to Ni other than oxides and halides in our tests, it told rightly whether a magnet has a net moment or is an antiferromagnet in 82 of 96, made strong magnets' net moments 14% too large on average, and gave moments to 13 of 22 that have no magnetic order. Its competing phases and elements may have used any of our builds. Put on one zero, their energies agreed within 0.13 meV per atom in nine of ten, but about one magnetic run in fifty ended in another state."}, "notes": ["The moments are spins alone, and a site's is that within a sphere whose radius is about 0.4 of its atom's shortest bond.", "A label such as Ti1 counts that element's sites, in the structure's order.", "The polarisation is averaged over about 0.1 eV.", "Moments that are too large can reverse the polarisation's sign, as they do in iron.", "r²SCAN puts the magnetic metals Cr, Fe and Co too low in energy beside many of their compounds, so one that has been made can seem unstable, most of all where that element is among its competing phases.", "In our tests r²SCAN made most magnetic metals' net moments too large, a few by over half. A weak moment can be several times too large, and even a large one may not be real."], "caution": "Some of these results are doubtful; see the notes after them.", "values": {"magnetic_order": "ferrimagnetic", "kind_of_order_is_decided_in_this_method": false, "net_moment_μB_per_formula_unit": 1.62, "magnetisation_T": 0.12, "site_moments_μB": {"Ti1": 0.27, "Ti2": 0.37, "Fe": -1.55, "Ni1": 0.26, "Ni2": 0.05}, "spin_polarisation_at_fermi_level_percent": 26, "list_of_orders": [{"order": "parallel spins on Fe", "energy_meV_per_magnetic_atom": 0}, {"order": "spins opposed in half of the Fe–Fe pairs at 4.36 Å, none at 5.84 Å and none at 6.59 Å", "energy_meV_per_magnetic_atom": 8.4}, {"order": "spins opposed in none of the Fe–Fe pairs at 4.36 Å, all at 5.84 Å and none at 6.59 Å", "energy_meV_per_magnetic_atom": 16.0}, {"order": "spins opposed in all of the Fe–Fe pairs at 4.36 Å, none at 5.84 Å and none at 6.59 Å", "energy_meV_per_magnetic_atom": 19.0}]}, "structure": {"cell": {"a": 4.36, "b": 5.838, "c": 6.591, "beta": 107.38}, "sites": [["Ti", "2i", 0, 0.2482, 0], ["Ti", "4o", 0.3593, 0.2484, 0.662], ["Fe", "1d", 0.5, 0, 0], ["Ni", "1e", 0.5, 0.5, 0], ["Ni", "2m", 0.1026, 0, 0.3236], ["Ni", "2n", 0.0994, 0.5, 0.3205]], "relaxed_in": "r²SCAN", "starting_structure": "a calculated one from the Alexandria database"}, "ground_state": {"method": "r²SCAN", "program": "dft", "energy_above_hull_meV_per_atom": 50}, "notes_on_the_results": {"notes": ["By their coarse meshes of k-points, the list's energies can be several meV off.", "The magnetic order is undecided, since the lowest states are too close to rank with confidence. One of them has opposed spins and no net moment, and the values are for another.", "This is the lowest state found from 15 collinear starts. The list's distances and energies, per Fe, are from rougher runs with fewer k-points, on the structure relaxed from parallel spins. With the two compared states relaxed and with the full k-points, the best other state whose large spins aren't parallel lies 2.2 meV per Fe higher. The list leaves out further states, from +39 up."]}}